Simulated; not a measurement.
{"formula": "C14H10CdN2O5", "space_group": "P2/c", "property": "band gap under pressure", "method": {"name": "r²SCAN+rVV10, from cells of slightly less and more volume with the shape and atoms relaxed, at 0 K", "program": "dft", "known_error": "In our tests of r²SCAN on nine mostly stiff crystals without moments, the gap's dE/d ln V was on average 1.0 eV from the measured one and its dE/dP 7 meV per GPa, though a soft crystal's error per GPa can be many times that."}, "notes": ["The remaining notes are on the crystal's structure and ground state.", "The gap in r²SCAN+rVV10 is typically 20 to 30% too narrow, by our tests."], "caution": "Some of these results are doubtful; see the notes after them.", "structure": {"cell": {"a": 14.823, "b": 6.337, "c": 6.66, "beta": 91.03}, "sites": [["N", "4g", 0.4957, 0.0985, 0.0053], ["H", "4g", 0.0379, 0.1013, 0.1717], ["H", "4g", 0.1847, 0.0426, 0.9674], ["H", "4g", 0.3044, 0.3752, 0.6641], ["H", "4g", 0.3373, 0.1129, 0.4283], ["H", "4g", 0.4567, 0.4707, 0.121], ["Cd", "2e", 0, 0.6566, 0.25], ["C", "4g", 0.1459, 0.4435, 0.0917], ["C", "4g", 0.2355, 0.3435, 0.0694], ["C", "4g", 0.2445, 0.1347, 1.0035], ["C", "4g", 0.3122, 0.4638, 0.1132], ["C", "4g", 0.3293, 0.0473, 0.9815], ["C", "4g", 0.397, 0.3779, 0.0895], ["C", "4g", 0.4062, 0.1692, 0.0252], ["O", "2e", 0, 0.0066, 0.25], ["O", "4g", 0.0736, 0.3342, 0.0684], ["O", "4g", 0.1421, 0.364, 0.6378]], "relaxed_in": "r²SCAN+rVV10", "starting_structure": "a measured one from the Crystallography Open Database"}, "values": {"gap_slope_with_pressure_meV_per_GPa": -62.3, "gap_slope_with_log_volume_eV": 0.87, "least_direct_gap_slope_with_log_volume_eV": 0.87, "hydrostatic_bulk_modulus_GPa": 13.9}, "ground_state": {"method": "r²SCAN+rVV10", "program": "dft", "energy_above_hull_meV_per_atom": 224, "band_gap_eV": 1.88, "magnetic_order": "none"}, "notes_on_the_results": {"notes": ["With 2% less and more volume (steps of 0.02 in ln V), and the shape and atoms relaxed, the pressure changes by +0.31 and −0.24 GPa, which is a bulk modulus of 13.9 GPa. Each 1% of volume changes a by −0.06%, b by 0.43% and c by 0.63%, and the angles too.", "The r²SCAN+rVV10 gap changes by −18 meV when squeezed and by +17 meV when stretched, so dE/d ln V is 0.87 eV and dE/dP is −62.3 meV per GPa.", "The gap stays direct, so the least direct gap has nearly the same slope.", "Its elastic constants didn't settle whether the structure is mechanically stable, and these results are for it with its symmetry kept.", "A slope of under 1 eV in the volume is within the method's error, so even its sign is unsure.", "The remaining notes are on the crystal's structure and ground state.", "Its volume ends 6% smaller than in the measured structure from which it began."]}, "run_times": {"this_property": ["r²SCAN+rVV10 relaxation in a fixed cell, 7 runs (64 atoms, 60 k-points): from 31 s (2 steps) to 3.0 min (7 steps) on 16 vCPUs (Intel Xeon), summing to 11 min.", "r²SCAN+rVV10 single point with band energies, 3 runs (64 atoms, 18 k-points, bands at 28 k-points): 18 to 22 s each on 16 vCPUs (Intel Xeon), summing to 61 s.", "Together these used 3.1 vCPU-hours."]}}